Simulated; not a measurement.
{"formula": "BNH2F2", "space_group": "Cmc2_1", "property": "refractive index and optical absorption", "method": {"name": "r²SCAN+rVV10 by independent particles, moved to HSE06's gap, without excitons, local fields, phonons or spin–orbit coupling", "program": "dft", "known_error": "In our tests on 54 crystals with direct gaps over 1.2 eV, it missed the refractive index measured below the gap by 3% on average, while Abbe numbers were about a quarter too high, and absorption near the edge was often only half the measured."}, "notes": ["Local fields would lower the index and the absorption most for light polarised perpendicular to its chains.", "The onsets rest on HSE06's gap, which is too narrow in such halides, and leave out excitons, which lower a real edge and so take back part of that error. In our tests on five, that gap lay from 1.5 eV under the measured edge of absorption to 0.3 above it.", "The remaining notes are on the crystal's structure and ground state.", "The gap in r²SCAN+rVV10 is typically 20 to 30% too narrow, by our tests."], "structure": {"cell": {"a": 8.118, "b": 4.906, "c": 4.554}, "sites": [["B", "4a", 0, 0.1516, 0], ["N", "4a", 0, 0.1336, 0.3471], ["H", "8b", 0.1004, 0.2414, 0.4176], ["F", "8b", 0.1407, 0.2933, 0.9116]], "relaxed_in": "r²SCAN+rVV10", "starting_structure": "a calculated one from the Alexandria database"}, "values": {"refractive_index_at_long_wavelengths": 1.49, "electronic_permittivity": 2.21, "refractive_index_at_589_nm": 1.49, "refractive_index_at_589_nm_by_polarisation": {"along a": 1.5, "along b": 1.48, "along c": 1.49}, "birefringence_at_long_wavelengths": 0.017, "birefringence_at_589_nm": 0.017, "abbe_number": 130, "onset_of_direct_absorption_at_1_per_μm_eV": 9.99, "onset_above_band_gap_eV": 0.06, "onset_of_direct_absorption_at_10_per_μm_eV": 11.3, "direct_absorption_at_589_nm_per_μm": 0, "efficiency_of_an_ideal_solar_cell_0.5_μm_thick_by_direct_absorption_percent": 0.0}, "ground_state": {"method": "r²SCAN+rVV10", "program": "dft", "energy_above_hull_meV_per_atom": 17, "magnetic_order": "none"}, "notes_on_the_results": {"notes": ["Every transition is moved up by 1.39 eV, which makes the least direct gap 9.93 eV, as in HSE06. That is also its band gap.", "The transition across r²SCAN+rVV10's least direct gap, at Γ, is allowed: its Kane energy 2|p|²/m is 2.27 eV, as a mean over polarisations (0.00 along a, 0.00 along b and 6.8 along c).", "Some polarisation reaches 1 per μm at 9.93 eV, and at 11.25 eV all of them do, a spread of 1.32 eV. By axis, it is first reached at 11.25 eV along a, 10.67 eV along b and 9.93 eV along c.", "Up to 17 eV, the mean ε₂, smoothed by 0.1 eV, has peaks of 4.0 at 15.1 eV and 3.4 at 16.2 eV."]}, "run_times": {"this_property": ["HSE06 single point (12 atoms, 64 k-points): 4 s on 16 vCPUs (AMD EPYC).", "r²SCAN+rVV10 single point with independent-particle optics (12 atoms, 180 k-points, 45-point k-mesh for the optics, 56 bands, k·p interpolation between the k-points): 35 s on 4 vCPUs (Intel Xeon).", "r²SCAN+rVV10 single point with independent-particle optics (12 atoms, 180 k-points, 1 k-point for the optics, 24 empty bands): 20 s on 4 vCPUs (Intel Xeon).", "Together these used 4.7 vCPU-minutes."]}}